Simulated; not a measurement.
{"film": "amorphous In–Ga–Zn oxide (In:Ga:Zn = 3:1:1)", "defect": "one H in an oxygen vacancy", "method": "Plane-wave PAW DFT in VASP 6.6.1, with the potentials In_d, Ga_d_GW, Zn, O and H, at 450 eV, in a periodic amorphous cell of about 72 metal atoms, made self-consistent at the one k-point (¼, ¼, ¼). Each run begins with a rough one in PBEsol, which in a charged cell gives a BRMIX warning, as it starts from neutral atoms. Every run is a single point at a structure that r²SCAN relaxed in our DFT code, in a cell that a learned potential had quenched. A defect's structure is a minimum from a search about one site. It needn't be the lowest there, nor its charge the stable one. The cell has one defect for about 100 O, and a uniform background cancels any charge. Its O are matched to the perfect film's by the least movement, which also names any vacant site, and a distance from the defect is from the nearest of that site and its H. r²SCAN and LAK are meta-GGAs, and HSE06 is a screened hybrid. A quadrupole coupling, as NMR sees it, is C_Q = eQV_zz/h, where V_zz is the largest principal value in size of the electric field gradient at the nucleus, with the atoms at rest and no spin. η is that tensor's asymmetry, from 0 to 1, and near 1 the sign of C_Q means little. Q is 2.85783 for ²H, −25.58 for ¹⁷O, 772 for ¹¹⁵In, 107 for ⁷¹Ga and 122 for ⁶⁷Zn, in mb (Pyykkö, Mol. Phys. 116, 1328, 2018), the last good to 8%. The cores are frozen, so their polarisation is left out. The atoms described are any H, any hydroxyl's O, the nearest metal to any H on metal and, where electrons are trapped, the nearby metal or pair of metals whose spheres gain most s electrons in r²SCAN. Beside an H, those must also match the metals that hold the electrons in our DFT code. If that leaves no O or no metal, the most changed one is added, which is that within 4 Å whose 1s level the defect moves most, up or down. In, Ga and Zn count as bonded to O within 2.65, 2.35 and 2.5 Å, and to H within 2.45, 2.2 and 2.25, and H to O within 1.3.", "film's_making": "The film is modelled by 8 cubic, periodic and stoichiometric cells of 168 atoms, with no surface and no hydrogen of their own. A learned potential cooled each from a melt, at 10 K/ps from 1,900 to 700 K, at no pressure. r²SCAN relaxed the cells to zero pressure, though a cube keeps a shear stress of about 1 GPa, and aged them: it put a vacancy (neutral, and +2) or a proton at each O, or a hydride beside each metal atom, relaxed, undid that and relaxed again, and kept any form that was over 0.04 eV lower with no O–O or metal–metal bond. A wider search can still find lower ones. A sputtered or ALD film isn't made so, and its structure may differ.", "known_errors": "Against PySCF's r²SCAN with all electrons in 11 small molecules, the gradients at In, Ga and Zn were on average 10 to 12% too small with the usual potentials, and 2 to 4% with semicore ones, which free the next s and p shells. With either they were about 4% too small at O, and 3% too large at H. In four cells of amorphous InGaZnO₄, semicore potentials raised In's by 10%, Ga's by 9% and Zn's by 4%. No value here is corrected for that. In five defects' cells with the usual potentials, a cutoff of 600 eV or four k-points moved an element's in r²SCAN by under 1% on average. No larger cell was tried, and no second code has repeated a film.", "lab_check": "Against seven measured couplings of Zn, Ga and O in crystalline oxides and hydroxides, r²SCAN's median miss was 20%, which misses our bar of 15%, LAK's 20% and HSE06's 18%. r²SCAN's were 20 to 26% too small at three Ga, 43% at the one Zn, and up to 17% too large at three O. With semicore potentials, which we tried afterwards, its median miss was 18%. We found none at In or H, or in a film.", "series": "Quadrupole couplings: single H atoms in oxygen vacancies in amorphous In–Ga–Zn oxide (In:Ga:Zn = 3:1:1)", "cell": {"name": "cell 4, site 160", "atoms_with_no_defect": "In42 Ga14 Zn14 O98", "side_Å": 13.01, "film's_density_g/cm³": 6.27}, "charge": "+1", "hydrogen_is": "H on metal", "metals_about_the_vacant_site_in_the_perfect_film": "In3Ga", "atoms_within_4_Å_of_the_defect_or_described_below,_by_their_numbers_in_this_cell,_xyz_in_Å": "the vacant site: 0.00 0.00 -0.13; H 167: 0.00 0.00 0.00; Ga 51: -0.50 -0.41 1.75; In 24: 1.57 -1.67 -0.05; In 7: -1.93 -1.36 -0.72; In 31: 0.59 2.31 0.72; O 113: 1.40 -0.90 1.92; O 106: -0.59 -2.47 0.59; O 105: -2.34 -0.60 1.24; O 123: -0.10 1.30 2.41; O 166: -2.35 0.47 -1.55; O 135: 1.71 2.07 -1.03; In 34: -0.69 1.52 -2.46; O 158: -1.15 2.64 -0.64; O 133: 1.31 -2.28 -1.99; O 82: -0.46 -0.22 -3.56; Ga 44: -2.94 1.86 -0.53; O 87: 3.37 -0.80 -0.83; O 102: 2.66 1.98 1.52; O 160: -1.01 -1.61 3.21; In 4: 3.61 1.21 -0.29; O 137: -1.40 -3.09 -1.88; In 21: 1.95 0.90 3.21", "nuclei": [{"nucleus": "²H of atom 167", "is": "an H on metal", "neighbours_(and_how_many_O_each_metal_has)": "Ga at 1.86 Å (4 O), In at 2.29 Å (5 O); nearest O at 2.54 and 2.61 Å", "C_Q_MHz": {"r²SCAN": 0.016, "LAK": 0.016, "HSE06": 0.017}, "η": {"r²SCAN": 0.32, "LAK": 0.34, "HSE06": 0.32}}, {"nucleus": "¹⁷O of atom 106", "is": "the most changed O within 4 Å", "neighbours_(and_how_many_O_each_metal_has)": "In at 2.18 Å (5 O), In at 2.22 Å (5 O), In at 2.36 Å (6 O), In at 2.39 Å (5 O)", "from_the_defect_Å": 2.61, "in_the_perfect_film": "In at 2.16 Å (5 O), In at 2.22 Å (6 O), In at 2.25 Å (6 O), In at 2.50 Å (6 O)", "moved_from_there_Å": 0.11, "in_the_perfect_film_in_r²SCAN": {"C_Q_MHz": 2.45, "η": 0.05}, "C_Q_MHz": {"r²SCAN": 2.01, "LAK": 1.97, "HSE06": 2.07}, "η": {"r²SCAN": 0.2, "LAK": 0.2, "HSE06": 0.2}}, {"nucleus": "⁷¹Ga of atom 51", "is": "the nearest metal to an H on metal", "neighbours": "O at 1.88, 1.92, 1.96 and 1.97 Å; H at 1.86 Å; nearest metal In at 3.01 Å", "from_the_defect_Å": 1.86, "in_the_perfect_film": "O at 1.88, 1.93, 1.98, 1.99 and 2.00 Å; nearest metal In at 2.94 Å", "moved_from_there_Å": 0.03, "in_the_perfect_film_in_r²SCAN": {"C_Q_MHz": -10.4, "η": 0.78}, "C_Q_MHz": {"r²SCAN": -13.8, "LAK": -13.7, "HSE06": -14.2}, "η": {"r²SCAN": 0.94, "LAK": 0.94, "HSE06": 0.92}}], "other_atoms_within_4_Å": {"columns": "the atom (and its neighbours), its distance from the defect in Å, C_Q in MHz in the perfect film in r²SCAN, the same here in r²SCAN, LAK and HSE06, and η here in r²SCAN", "rows": ["In 24 (5 O and 1 H, was 6 O) 2.29 187 -233 -234 -246 0.33", "In 7 (5 O, was 6 O) 2.44 180 200 198 210 0.79", "In 31 (5 O, was 6 O) 2.50 -197 -198 -197 -208 0.41", "O 113 (In3Ga) 2.54 -1.35 -1.73 -1.55 -1.88 0.66", "O 105 (In2Ga2) 2.71 3.13 3.33 3.19 3.41 0.71", "O 123 (In2Ga) 2.74 3.08 3.79 3.54 3.87 0.24", "O 166 (In2Ga) 2.79 3.88 4.44 4.09 4.60 0.83", "O 135 (In2Ga) 2.83 3.57 2.96 2.72 3.15 0.24", "In 34 (5 O) 2.87 201 188 185 199 0.51", "O 158 (In3Ga) 2.93 2.53 2.50 2.39 2.62 0.69", "O 133 (In3, was In4) 3.22 -2.79 -3.83 -3.56 -4.03 0.68", "O 82 (In3) 3.47 4.86 4.89 4.57 5.18 0.63", "Ga 44 (4 O) 3.50 33.3 33.4 33.6 34.3 0.45", "O 87 (In3Zn) 3.53 -2.15 2.28 2.13 2.42 0.88", "O 102 (In3Zn) 3.65 2.62 2.33 2.17 2.39 0.83", "O 160 (In3Ga) 3.73 1.74 1.79 1.71 1.85 0.25", "In 4 (5 O) 3.81 167 168 166 177 0.45", "O 137 (In4) 3.81 -2.29 -2.38 -2.35 -2.42 0.36", "In 21 (6 O) 3.86 220 230 227 241 0.88"]}, "run_times": ["r²SCAN ground state, with core levels and field gradients, in VASP, 2 runs (168 atoms): 827 to 842 s each on 16 vCPUs (AMD EPYC).", "LAK ground state, with core levels and field gradients, in VASP (168 atoms): 881 s on 16 vCPUs (AMD EPYC).", "HSE06 ground state, with core levels and field gradients, in VASP (168 atoms): 3,054 s on 16 vCPUs (Intel Xeon)."]}